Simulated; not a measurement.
{"formula": "MgBe2N2", "space_group": "P-3m1", "property": "lattice thermal conductivity", "of": {"temperature_K": 300}, "method": {"name": "the phonons' Boltzmann equation with three-phonon, four-phonon and isotope scattering, and wave-like tunnelling between branches, on forces from r²SCAN", "program": "The DFT code, phono3py 4.13 and FourPhonon 1.3, with our own scripts for the force constants", "known_error": "In our test of r²SCAN near 300 K on 44 crystals that are bonded in three dimensions, it lay typically 13% above single crystals' measured values and 50% above polycrystals', and one in ten was off by a factor of 2."}, "notes": ["The crystal is taken as perfectly ordered, and any mixing of its elements on one kind of site, as in a solid solution, would usually lower the conductivity, and greatly if their masses differ widely.", "The conductivity is a mean over directions, for the perfect lattice as it is at 0 K, whether or not that survives to this temperature.", "The force constants were fitted to the forces in 114 randomly displaced supercells, with Born charges found by perturbation theory with r²SCAN.", "The strongest bonds set the cubic forces' share, which says little of a loosely held atom.", "The carriers' medians are weighted by the heat that each mode carries, and that of the free path needn't be the product of the other two. These medians follow whichever modes still carry the heat, so more scattering can raise them.", "Branches are counted from the lowest at each wavevector.", "The phonons' mesh has 2,601 wavevectors, and a listed mode's share of the heat is that of all its equivalent wavevectors together. The modes nearest Γ also stand for the longer waves that the mesh misses, so their shares, and those of the lowest frequencies, depend on the mesh.", "Tunnelling between branches is in the conductivity, and is left out of the shares of the heat and of the medians.", "The grains' walls are taken to scatter every phonon. The values by axis within one grain have the bulk crystal's tunnelling.", "Wavevectors q are in the reciprocal axes of the conventional cell.", "The remaining notes are on the crystal's structure and ground state.", "The gap in r²SCAN is typically 20 to 30% too narrow, by our tests."], "values": {"conductivity_W_per_m_K": 41, "conductivity_by_axis_W_per_m_K": {"a": 47, "b": 47, "c": 27}, "isotopically_pure_conductivity_W_per_m_K": 43, "conductivity_in_100_nm_grains_W_per_m_K": 26, "conductivity_by_axis_within_one_100_nm_grain_W_per_m_K": {"a": 31, "b": 31, "c": 17}, "frequency_below_which_heat_is_carried_in_100_nm_grains_cm-1": {"50%": 279, "90%": 521}, "percent_of_heat_by_the_lowest_three_branches_in_100_nm_grains": 58, "lattice_thermal_diffusivity_mm2_per_s": 13, "isochoric_heat_capacity_MJ_per_m3_K": 3.13, "heat_carriers": {"median_free_path_nm": 39, "median_speed_km_per_s": 6.9, "median_lifetime_ps": 5.0, "percent_of_heat_capacity_that_carries_half_the_heat": 2.1}, "frequency_below_which_heat_is_carried_cm-1": {"50%": 219, "90%": 495}, "percent_of_heat_by_frequency_cm-1": {"0 to 100": 18, "100 to 200": 27, "200 to 300": 22, "300 to 400": 10, "400 to 500": 14, "500 to 600": 6, "over 600": 3}, "percent_of_heat_by_branch": {"1": 15, "2": 29, "3": 25, "4": 10, "5": 6, "6": 6, "7 to 15": 9}, "modes_that_carry_the_most_heat": [{"branch": 3, "at": "q = (1/17, 0, 0)", "equivalent_wavevectors": 6, "frequency_cm-1": 94, "speed_km_per_s": 12, "lifetime_ps": 28, "percent_of_heat": 4.8}, {"branch": 2, "at": "q = (1/17, 0, 0)", "equivalent_wavevectors": 6, "frequency_cm-1": 62, "speed_km_per_s": 8.0, "lifetime_ps": 43, "percent_of_heat": 3.2}, {"branch": 2, "at": "q = (1/17, 0, 1/9)", "equivalent_wavevectors": 6, "frequency_cm-1": 88, "speed_km_per_s": 8.2, "lifetime_ps": 42, "percent_of_heat": 2.8}, {"branch": 3, "at": "q = (0, 1/17, 1/9)", "equivalent_wavevectors": 6, "frequency_cm-1": 129, "speed_km_per_s": 12, "lifetime_ps": 16, "percent_of_heat": 2.3}, {"branch": 2, "at": "q = (1/17, 1/17, 0)", "equivalent_wavevectors": 6, "frequency_cm-1": 114, "speed_km_per_s": 8.4, "lifetime_ps": 32, "percent_of_heat": 1.9}, {"branch": 3, "at": "q = (0, 0, 1/9)", "equivalent_wavevectors": 2, "frequency_cm-1": 82, "speed_km_per_s": 11, "lifetime_ps": 29, "percent_of_heat": 1.5}, {"branch": 1, "at": "q = (1/17, 0, 0)", "equivalent_wavevectors": 6, "frequency_cm-1": 60, "speed_km_per_s": 7.8, "lifetime_ps": 21, "percent_of_heat": 1.4}, {"branch": 2, "at": "q = (1/17, 1/17, 1/9)", "equivalent_wavevectors": 12, "frequency_cm-1": 119, "speed_km_per_s": 8.0, "lifetime_ps": 14, "percent_of_heat": 1.4}], "heat_capacity_weighted_anharmonic_linewidth_percent_of_frequency": 0.71, "cubic_forces_at_classical_thermal_displacements_percent_of_harmonic": 11, "four_phonon_percent_of_heat_carrying_phonons_scattering": 4, "tunnelling_percent_of_conductivity": 1}, "structure": {"cell": {"a": 2.939, "c": 5.06}, "sites": [["Mg", "1a", 0, 0, 0], ["Be", "2d", "1/3", "2/3", 0.3721], ["N", "2d", "1/3", "2/3", 0.7226]], "relaxed_in": "r²SCAN", "starting_structure": "a measured one from the Crystallography Open Database"}, "ground_state": {"method": "r²SCAN", "program": "dft", "energy_above_hull_meV_per_atom": 0, "magnetic_order": "none"}, "notes_on_the_results": {"notes": ["The conductivity would be 5% higher without four-phonon scattering, and 2% lower in the relaxation-time approximation.", "Our own correction for the longest sound waves, which phono3py's mesh samples poorly, gives 9% of the conductivity.", "By the fitted force constants, the lowest optical mode at Γ is 329 cm⁻¹, moving the atoms mostly perpendicular to c, with 65% of its kinetic energy on Mg, 20% on N and 15% on Be; and the lowest mode of the waves that double the cell, at A, is 216 cm⁻¹, moving the atoms mostly perpendicular to c, with 59% of its kinetic energy on N and 41% on Be.", "A separate calculation of its harmonic spectrum, by frozen waves, found no imaginary mode at its own wavevectors."]}, "run_times": {"this_property": ["Drawing of randomly displaced supercells: 1 s on 4 vCPUs (AMD EPYC).", "r²SCAN single point, 118 runs: from 5 s (20 atoms, 3×3×3 k-mesh) to 12 s (25 atoms, 30 k-points) on 4 vCPUs (AMD EPYC), summing to 16 min.", "r²SCAN DFPT permittivity and Born charges with their ground state (5 atoms, 320 k-points, further k-points of its own for the field's response): 5 s on 4 vCPUs (Intel Xeon 6975P-C).", "phono3py and FourPhonon, phonon Boltzmann transport with three-phonon scattering and randomly sampled four-phonon processes, after a fit of force constants to given forces (5 atoms, 2,601 three-phonon q-points): 3.4 min on 16 vCPUs (AMD EPYC).", "Together these used 2.0 vCPU-hours."]}}